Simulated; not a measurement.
{"formula": "SnTaNbO6", "space_group": "Cm", "property": "band gap under pressure", "method": {"name": "r²SCAN, from cells of slightly less and more volume with the shape and atoms relaxed, at 0 K", "program": "dft", "known_error": "In our tests of r²SCAN on nine mostly stiff crystals without moments, the gap's dE/d ln V was on average 1.0 eV from the measured one and its dE/dP 7 meV per GPa, though a soft crystal's error per GPa can be many times that."}, "notes": ["The slopes leave out spin–orbit coupling, which can change them.", "The remaining notes are on the crystal's structure and ground state.", "The gap in r²SCAN is typically 20 to 30% too narrow, by our tests."], "caution": "Some of these results are doubtful; see the notes after them.", "structure": {"cell": {"a": 9.937, "b": 3.839, "c": 7.643, "beta": 113.42}, "sites": [["Sn", "2a", 0, 0, 0], ["Ta", "2a", 0.1856, 0, 0.6486], ["Nb", "2a", 0.8271, 0, 0.4028], ["O", "2a", 0.0358, 0, 0.7371], ["O", "2a", 0.3076, 0, 0.4664], ["O", "2a", 0.3534, 0, 0.8748], ["O", "2a", 0.7009, 0, 0.1607], ["O", "2a", 0.7088, 0, 0.5972], ["O", "2a", 1.0049, 0, 0.3827]], "relaxed_in": "r²SCAN", "starting_structure": "a calculated one, made by putting other elements into a structure from the Materials Project or the Crystallography Open Database and relaxing it with the learned potential PET-OMat"}, "values": {"gap_slope_with_pressure_meV_per_GPa": null, "gap_slope_with_log_volume_eV": 6.97, "least_direct_gap_slope_with_log_volume_eV": null, "hydrostatic_bulk_modulus_GPa": null}, "ground_state": {"method": "r²SCAN", "program": "dft", "energy_above_hull_meV_per_atom": 86, "band_gap_eV": 2.4, "band_gap_with_spin_orbit_eV": 2.38, "magnetic_order": "none"}, "notes_on_the_results": {"notes": ["With 2% less and more volume (steps of 0.02 in ln V), and the shape and atoms relaxed, the pressure changes by +1.03 and −0.80 GPa, which is a bulk modulus of 45.8 GPa. Each 1% of volume changes a by 0.12%, b by 0.02% and c by 0.73%, and the angles too. Since layers, chains and molecules are too easily squeezed without dispersion forces, that modulus can't be trusted, and nor can a slope per GPa, so neither counts as a result.", "The r²SCAN gap changes by −152 meV when squeezed and by +127 meV when stretched, so dE/d ln V is 6.97 eV and dE/dP is −152.4 meV per GPa.", "The least direct gap changes by −167 meV when squeezed and by +144 meV when stretched. Those make no single slope. The squeezed side alone gives a dE/d ln V of 8.35 eV and the stretched side 7.22, and neither counts as a result.", "A small strain leads to a lower energy, so the structure may be unstable, and these results are for it with its symmetry kept."]}, "run_times": {"this_property": ["r²SCAN relaxation in a fixed cell, 7 runs (9 atoms, 288 k-points): from 9 s (1 step) to 29 s (8 steps) on 16 vCPUs (AMD EPYC), summing to 2.4 min.", "r²SCAN single point with band energies, 3 runs (9 atoms, 72 k-points, bands at 67 k-points): 15 to 16 s each on 4 vCPUs (AMD EPYC), summing to 46 s.", "Together these used 41 vCPU-minutes."]}}